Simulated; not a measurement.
{"formula": "Rb2KInF6", "space_group": "I4/m", "property": "band gap", "method": {"name": "HSE06, without phonons or spin–orbit coupling, but for the values that name the coupling", "program": "dft"}, "notes": ["Coordinates of k are in the reciprocal axes of the conventional cell."], "structure": {"cell": {"a": 6.35, "c": 9.264}, "sites": [["Rb", "4d", 0, 0.5, 0.25], ["K", "2a", 0, 0, 0], ["In", "2b", 0, 0, 0.5], ["F", "4e", 0, 0, 0.2748], ["F", "8h", 0.2148, 0.3396, 0]], "relaxed_in": "r²SCAN", "starting_structure": "a measured one from the Crystallography Open Database"}, "values": {"band_gap_eV": 7.63, "gap_type": "indirect", "valence_top_at": "zone-boundary point k = (0.5, 0, 0.5)", "conduction_bottom_at": "Γ", "least_direct_gap_eV": 7.81, "least_direct_gap_at": "Γ", "band_gap_with_spin_orbit_eV": 7.63}, "ground_state": {"method": "r²SCAN", "program": "dft", "energy_above_hull_meV_per_atom": 0, "band_gap_eV": 6.36, "magnetic_order": "none"}, "notes_on_the_results": {"notes": ["Spin–orbit coupling doesn't change the gap in r²SCAN on this structure, and so is taken not to change HSE06's."], "on_the_method": {"known_error": "In our tests on 19 halides to which it gave over 6 eV, HSE06 was 2 eV narrower than the measured gap on average."}}, "run_times": {"this_property": ["HSE06 single point with band energies (10 atoms, 3×3×3 k-mesh, bands at 5 k-points): 16 s on 16 vCPUs (AMD EPYC).", "r²SCAN+SOC single point with band energies (10 atoms, 4×4×4 k-mesh, with a search for the band edges over many further k-points): 11 s on 16 vCPUs (AMD EPYC).", "Together these used 7.2 vCPU-minutes.", "Of these, the runs added for a study of the band edges with spin–orbit coupling (methods run: r²SCAN+SOC) used 2.9 vCPU-minutes.", "A calculation may also rest on runs that weren't added for it."]}}